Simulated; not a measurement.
{"formula": "Ag15Al4Sn", "space_group": "P4/mmm", "property": "electric field gradients and quadrupole couplings", "method": {"name": "r²SCAN", "program": "dft", "known_error": "In our tests on 74 crystals, 83 quadrupole couplings of various elements lay typically 10% from the measured ones, and within 25% four times in five, though small ones can be far off."}, "notes": ["Spin–orbit coupling is left out, which can move the gradients at and beside Sn. In our tests it moved some heavy elements' by next to nothing, and Bi's in Bi₂Se₃ by over half.", "The remaining notes are on the crystal's structure and ground state.", "r²SCAN puts grey tin, the reference for Sn, about 0.1 eV per atom too far below white tin, the metal (against the real difference in Mehl et al., arXiv:2010.07168). So a metal's formation energy can be about 0.1 eV too high for each Sn atom, as our fit to measured intermetallics also finds, with a wide scatter. That changes its energy above the hull only where elemental Sn is a competing phase."], "caution": "Some of these results are doubtful; see the notes after them.", "structure": {"cell": {"a": 4.112, "c": 20.241}, "sites": [["Ag", "1a", 0, 0, 0], ["Ag", "2e", 0, 0.5, 0.5], ["Ag", "2g", 0, 0, 0.2068], ["Ag", "2g", 0, 0, 0.4022], ["Ag", "4i", 0, 0.5, 0.1091], ["Ag", "4i", 0, 0.5, 0.3047], ["Al", "2h", 0.5, 0.5, 0.206], ["Al", "2h", 0.5, 0.5, 0.4025], ["Sn", "1c", 0.5, 0.5, 0]], "relaxed_in": "r²SCAN", "starting_structure": "a calculated one from the Alexandria database"}, "values": {"sites": null}, "ground_state": {"method": "r²SCAN", "program": "dft", "energy_above_hull_meV_per_atom": 56, "magnetic_order": "none"}, "notes_on_the_results": {"notes": ["The gradients are for atoms at rest. Vzz is the tensor's principal value of largest size, in 10²¹ V/m², and η its asymmetry. C_Q is the size of eQVzz/h, for ²⁷Al, which has spin 5/2 and Q = +146.6 mb (Stone, IAEA, INDC(NDS)-0833, 2021). A site's number counts its element's sites in the structure's order. None is given as a value, since a gradient at Al didn't settle.", "At Al1, Vzz = −0.075 along c and η = 0, so ²⁷Al has C_Q = 0.264 MHz and its highest NQR line at 0.079 MHz.", "The gradient at Al2 didn't settle, since its Vzz of about +0.15 changes by 0.09 on a coarser mesh of k-points.", "By Löwdin's projections, Al1's p orbital along the axis of Vzz holds 0.88 electrons, and the two across it 0.89 each on average. These counts move charge from anions to cations, so they compare only between sites with like neighbours, and to about 0.03 electron. In our tests an imbalance of under 0.2 electron followed the gradient poorly.", "Vzz at other sites: Ag1 −1.66, Ag2 −3.31, Ag3 −3.21, Ag4 −2.57, Ag5 −2.96, Ag6 −3.42, Sn +2.06.", "At another element's site that isn't called unsure, a coarser mesh of k-points may change the gradient by up to a quarter, or by 0.04 × 10²¹ V/m² where it is small."]}, "run_times": {"this_property": ["r²SCAN single point with electric field gradients, 2 runs (20 atoms): 23 s (576 k-points) and 24 s (288 k-points) on 16 vCPUs (Intel Xeon).", "r²SCAN single point (20 atoms, 676 k-points): 65 s on 16 vCPUs (Intel Xeon).", "Together these used 30 vCPU-minutes."]}}